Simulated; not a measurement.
{"formula": "Ta5Ru", "space_group": "C2/m", "property": "relaxed structure and formation energy", "method": {"name": "r²SCAN", "program": "dft", "known_error": "On alloys and other crystals with few anions or none in our tests, it missed measured formation enthalpies by 0.05 eV per atom and volumes by 1.5% on average. Its competing phases and elements may have used one too. Put on one zero, their energies agreed within 0.13 meV per atom in nine of ten, but about one magnetic run in fifty ended in another state."}, "notes": ["A learned potential took the relaxation's first steps, and DFT finished it. No distortion of lower symmetry was looked for, except any that an order of spins or orbitals brings, so the crystal may be unstable against one.", "The values with spin–orbit coupling rest on a further run, with no atom moved. All the others leave it out.", "The hull is built from a list of measured and predicted phases of these elements, in the same method. Most of those were relaxed by a learned potential and then loosely by DFT, which in a few left the potential's cell as it was.", "In our tests the cohesive energies of 22 transition metals missed by 0.4 eV per atom on average, and a compound carries its elements' errors in proportion.", "The states at the Fermi level are averaged over about 0.1 eV.", "A label such as Ta1 counts that element's sites, in the structure's order.", "The formation energy is relative to bcc Ta and hcp Ru.", "Our list of phases has no other structure of this formula, so none was compared."], "values": {"formation_energy_eV_per_atom": -0.229, "energy_above_hull_meV_per_atom": 0, "cohesive_energy_eV_per_atom": 7.91, "band_gap_eV": 0.0, "states_at_fermi_level_per_eV_per_atom": 0.66, "unenhanced_sommerfeld_coefficient_mJ_per_K2_per_mol_of_atoms": 1.55, "density_g_per_cm3": 16.24, "volume_Å3_per_atom": 17.14, "magnetic_order": "none", "formation_energy_with_spin_orbit_eV_per_atom": -0.235, "band_gap_with_spin_orbit_eV": 0.0, "states_at_fermi_level_with_spin_orbit_per_eV_per_atom": 0.69, "dimensions_of_bonding": 3, "is_polar": false, "nearest_neighbours_Å": {"Ta–Ru": 2.77, "Ta–Ta": 2.8}, "neighbours": {"Ta1": "12 Ta (8 at 2.80 to 2.83 and 4 at 3.25 to 3.27 Å) and 2 Ru at 3.25 Å", "Ta2": "2 Ru at 2.77 Å and 12 Ta at 2.83 to 3.31 Å", "Ta3": "3 Ru (2 at 2.78 and 1 at 3.29 Å) and 11 Ta at 2.80 to 3.31 Å", "Ru": "12 Ta (8 at 2.77 to 2.78 and 4 at 3.25 to 3.29 Å) and 2 Ru at 3.25 Å"}, "lowest_mixture_of_other_formulas": [{"formula": "Ta4Ru", "space_group": "I4/m", "share_of_atoms": 0.625, "formation_energy_eV_per_atom": -0.255, "structure_is_from": "Alexandria"}, {"formula": "Ta8Ru", "space_group": "I4/mmm", "share_of_atoms": 0.375, "formation_energy_eV_per_atom": -0.148, "structure_is_from": "Alexandria"}], "energy_above_that_mixture_meV_per_atom": -15}, "structure": {"cell": {"a": 10.308, "b": 3.248, "c": 6.499, "beta": 109.02}, "sites": [["Ta", "2a", 0, 0, 0], ["Ta", "4i", 0.3357, 0, 0.1727], ["Ta", "4i", 0.3379, 0, 0.664], ["Ru", "2c", 0, 0, 0.5]], "relaxed_in": "r²SCAN", "before_relaxation": {"source": "a calculated one from the Alexandria database", "space_group": "C2/m", "cell": {"a": 10.351, "b": 3.27, "c": 6.515, "beta": 108.99}, "sites": [["Ta", "2a", 0, 0, 0], ["Ta", "4i", 0.3356, 0, 0.1719], ["Ta", "4i", 0.337, 0, 0.6641], ["Ru", "2c", 0, 0, 0.5]]}}, "notes_on_the_results": {"notes": ["The relaxed crystal is itself among the listed phases, one from Alexandria.", "No lower state came from starting with parallel spins."]}, "run_times": {"relaxation_and_ground_state": ["The learned potential PET-MAD, first guess at the structure, which DFT may not use (6 atoms): 10 s on 4 vCPUs (Intel Xeon).", "r²SCAN single point, 5 runs (6 atoms): from 10 s (392 k-points, light settings) to 18 s (972 k-points) on 4 vCPUs (AMD EPYC), summing to 63 s.", "r²SCAN relaxation, 2 runs (6 atoms): 8 s (432 k-points, 7 steps) and 9 s (972 k-points, 4 steps) on 16 vCPUs (AMD EPYC).", "r²SCAN single point with band energies (6 atoms, 480 k-points, bands at 580 k-points): 9 s on 16 vCPUs (AMD EPYC).", "r²SCAN single point with density of states (6 atoms, 225 k-points, 1,800-point k-mesh for the density of states): 7 s on 16 vCPUs (AMD EPYC).", "r²SCAN+SOC single point with density of states (6 atoms, 225 k-points, 1,800-point k-mesh for the density of states): 21 s on 16 vCPUs (AMD EPYC).", "Together these used 19 vCPU-minutes."]}}